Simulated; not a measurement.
{"material": "amorphous SiO₂/largely crystalline HfO₂ with an oxide layer of 75% Ta and 25% Sr", "family": "dipole layers between amorphous silica and largely crystalline hafnia", "design": {"dopant": "Ta", "codopant": "Sr", "share": 25}, "added_cations_1e14_per_cm2": {"Sr": 1.81, "Ta": 5.44}, "method": "Learned potentials made this structure. NEP89 quenched the two films, and PET-MAD relaxed them, and then, with every mass set to 25 u, melted the middle of the stack at 5000 K, held it at 3200 K for 4.5 ps, cooled it to 1400 K in 9 ps and then to 100 K, and relaxed it. r²SCAN at 500 eV (PAW, Γ point, dipole correction) then relaxed it for up to 12 steps, towards 0.12 eV/Å. Atoms tagged 0 stayed where the potentials put them, and those tagged 2 moved as one body. The undoped stacks' and crystalline oxides' values were calculated beforehand in the DFT code, with the same PAW files. A threshold shift is the vacuum step of a blank, which is the same stack with a layer of HfO₂, less this stack's.", "check_against_measurements": "This method missed its check: for six elements, differences between mean shifts were 0.32 V off, where 0.25 was allowed and predicting no change gives 0.44. That supports a large change's direction, and not its size. The other quantities are unchecked. Measured with Sr alone, in other stacks: the most negative of five caps of unknown dose (Kirsch et al., Applied Physics Letters, 2008), whose shifts were 0.25 to 0.6 V in size (Sivasubramani et al., VLSI Symposium 2007).", "limits": "There is no silicon channel, gate metal or fixed charge, and the layer was put at the interface by hand. The potentials have no explicit long-range electrostatics. PET-MAD's energies favour large dipoles more than r²SCAN's do, so it probably exaggerates differences between layers. The slab's free faces can set its gap. The melt's height is fixed by an assumed volume for each oxide, which the added thickness mostly repeats.", "note": "This is one small glass. Its step scatters from glass to glass by 0.6 to 1.2 V, depending on the layer, so only the mean of many is a prediction. A state's shares are as the DFT code divides it among the atoms, and another division would give other shares.", "zero_of_the_shifts": "The blank only adds HfO₂ to HfO₂, which should shift nothing, yet its vacuum step lies 0.26 ± 0.05 V from that of the stack with no layer, for an unknown cause. So the zero of these shifts is unsure by about that much, and those from the blank were mostly more negative than the measured ones.", "threshold_shift_of_all_cells_V": {"mean": -0.465, "standard_error": 0.065, "cells": 127, "mean_from_the_stack_with_no_layer": -0.205}, "r2SCAN": {"vacuum_step_hafnia_less_silica_eV": -1.509, "slab_gap_eV": 3.931, "highest_filled_state_shares": {"Si": 0.0, "O": 0.94, "Hf": 0.04, "Sr": 0.0, "Ta": 0.01}, "lowest_empty_state_shares": {"Si": 0.02, "O": 0.33, "Hf": 0.01, "Sr": 0.0, "Ta": 0.63}, "threshold_shift_V": 0.888, "largest_force_left_eV_per_angstrom": 0.112, "dopants": {"Sr": {"effective_coordination_number": 5.49, "oxygen_bond_angstrom": 2.533, "share_of_its_oxygens_on_Si": 0.36, "share_of_its_oxygens_on_Hf": 0.55}, "Ta": {"effective_coordination_number": 4.91, "oxygen_bond_angstrom": 1.93, "share_of_its_oxygens_on_Si": 0.52, "share_of_its_oxygens_on_Hf": 0.3}}, "Si_O_Si_bridges": 40, "oxygens_on_one_Si": 16, "O_O_bonds": 0}, "structure_from_the_learned_potentials": {"cell_angstrom": [10.5, 10.5, 30.0], "elements": "Si O O Si Si O O O O Si O O O Si O Si O Si O O O O Si O Si Si Si Si O O Si O O O Si Si Si Si O O O O Si O O O Si O O O O O O O O Si O O O O O O O O O Si O Si O Si O Si O O O Hf O O Hf O Hf Hf Hf O O Hf Hf O Hf O O O Hf O Hf O O O O O Hf Hf O O Hf O Hf O O O O O O Hf Hf O O Hf O O O O O Hf O Hf O O O Hf O Hf O O O Hf Hf O O Hf O O O O O O O O O O O O O Sr O O Sr Ta Ta Ta Ta O O Ta O Ta O O O", "tags": "0111101011101010110111000111001100110100100001010011111111011110001000012122112121212112222112111121222122111121111221221211222222122112121121211111111111111111111111111", "positions_angstrom": [[6.169, 8.598, 8.598], [10.235, 0.104, 11.99], [10.027, 3.186, 9.828], [8.973, 10.115, 11.094], [8.262, 5.783, 11.916], [3.147, 6.063, 6.839], [3.427, 7.027, 11.014], [7.966, 6.501, 6.095], [5.487, 7.946, 9.901], [6.157, 9.756, 12.694], [8.535, 6.934, 13.061], [3.481, 0.656, 8.258], [9.708, 5.224, 11.467], [1.668, 5.991, 7.529], [7.556, 4.542, 12.652], [1.436, 3.488, 6.23], [2.253, 9.68, 12.94], [3.51, 0.128, 13.613], [7.749, 8.847, 8.789], [0.794, 5.58, 14.631], [4.971, 1.255, 10.255], [1.132, 7.433, 11.678], [9.06, 3.06, 6.575], [9.16, 4.525, 7.22], [2.323, 1.757, 8.446], [0.203, 4.056, 11.026], [4.575, 4.554, 12.657], [1.972, 6.482, 10.619], [2.502, 4.258, 5.216], [5.231, 5.897, 5.439], [8.568, 7.664, 9.594], [8.152, 2.233, 14.23], [0.892, 1.212, 8.968], [1.892, 6.64, 9.009], [4.995, 7.244, 11.27], [1.575, 8.179, 13.065], [6.396, 6.218, 6.583], [9.319, 1.599, 15.212], [6.425, 4.864, 7.52], [9.197, 1.808, 7.609], [6.587, 9.826, 14.248], [5.918, 7.503, 7.438], [6.14, 3.351, 6.943], [2.119, 2.193, 6.894], [5.834, 2.175, 8.012], [3.011, 2.868, 9.42], [3.899, 4.96, 5.866], [2.635, 7.305, 13.938], [10.445, 3.09, 5.635], [4.702, 3.563, 6.194], [3.139, 5.285, 15.801], [2.48, 1.347, 11.339], [1.574, 4.91, 10.801], [0.463, 2.993, 12.245], [5.351, 5.77, 11.873], [3.725, 2.198, 10.745], [5.411, 4.072, 13.955], [8.897, 0.734, 9.92], [7.493, 2.953, 6.06], [4.371, 3.333, 11.649], [7.753, 6.62, 10.591], [9.433, 8.637, 10.565], [0.111, 1.161, 14.364], [9.209, 6.753, 8.426], [0.376, 6.528, 6.608], [5.028, 0.92, 8.677], [7.471, 10.07, 11.778], [9.854, 1.72, 9.091], [5.696, 10.062, 8.177], [9.309, 6.097, 6.978], [1.32, 4.409, 7.589], [2.461, 5.754, 14.422], [7.425, 10.144, 22.966], [0.171, 0.21, 18.342], [2.171, 2.408, 24.731], [5.675, 3.78, 23.256], [9.423, 8.934, 21.195], [6.012, 5.79, 16.998], [3.927, 6.363, 24.359], [1.988, 8.944, 21.174], [2.175, 3.778, 23.258], [3.936, 4.926, 20.543], [9.174, 9.03, 23.259], [8.838, 0.407, 16.207], [5.678, 5.218, 24.782], [7.697, 1.866, 20.71], [9.196, 1.414, 17.957], [7.423, 7.618, 22.774], [0.427, 6.365, 24.359], [0.422, 7.617, 22.774], [9.175, 7.659, 24.732], [5.211, 6.407, 20.93], [0.376, 10.021, 20.269], [5.676, 10.468, 24.781], [0.482, 6.983, 20.674], [0.432, 8.233, 19.192], [8.966, 6.31, 20.771], [7.613, 3.025, 19.006], [2.172, 7.658, 24.734], [4.021, 10.202, 19.821], [2.174, 9.029, 23.26], [7.426, 6.365, 24.358], [3.92, 7.617, 22.775], [7.254, 8.082, 18.889], [0.425, 1.115, 24.356], [0.425, 10.142, 22.968], [0.578, 2.769, 20.618], [2.563, 6.48, 20.642], [1.827, 1.187, 20.45], [7.72, 0.474, 19.078], [0.421, 2.366, 22.772], [5.837, 8.793, 21.061], [9.084, 3.518, 21.197], [5.913, 3.9, 18.102], [7.085, 7.093, 20.705], [9.175, 10.468, 24.782], [3.918, 2.366, 22.773], [8.966, 4.693, 19.489], [0.426, 4.894, 22.969], [2.176, 10.467, 24.783], [2.433, 3.604, 21.108], [5.672, 2.41, 24.727], [10.279, 3.004, 18.784], [3.812, 8.147, 20.588], [2.178, 5.217, 24.784], [3.925, 1.116, 24.357], [9.172, 2.41, 24.728], [3.925, 4.893, 22.968], [5.672, 7.659, 24.73], [9.175, 3.78, 23.256], [0.46, 5.09, 19.849], [7.426, 1.116, 24.355], [3.924, 10.142, 22.969], [9.618, 1.16, 20.651], [5.912, 0.959, 20.783], [5.674, 9.03, 23.258], [3.964, 1.645, 20.536], [7.42, 2.369, 22.772], [4.094, 5.042, 18.525], [6.011, 9.935, 19.266], [9.176, 5.218, 24.782], [6.989, 8.063, 16.206], [7.426, 4.895, 22.966], [2.009, 6.966, 17.367], [3.081, 4.924, 13.188], [0.273, 8.231, 14.048], [5.411, 3.635, 21.131], [9.722, 2.711, 16.331], [5.511, 8.285, 12.403], [7.03, 5.521, 19.229], [9.329, 7.447, 16.184], [4.368, 7.835, 18.685], [4.432, 7.755, 15.944], [0.649, 8.956, 16.793], [4.533, 2.553, 18.876], [2.657, 1.474, 13.84], [0.82, 4.571, 17.091], [3.785, 6.61, 17.284], [5.574, 9.262, 15.775], [1.073, 1.286, 12.697], [7.559, 6.772, 17.442], [3.938, 10.051, 15.028], [8.434, 5.19, 15.063], [7.213, 3.847, 14.531], [5.645, 10.26, 17.313], [9.659, 6.67, 14.565], [4.821, 0.233, 12.648], [6.568, 3.357, 16.297], [9.056, 5.546, 17.675]]}, "structure_after_r2SCAN": {"cell_angstrom": [10.5, 10.5, 30.0], "elements": "Si O O Si Si O O O O Si O O O Si O Si O Si O O O O Si O Si Si Si Si O O Si O O O Si Si Si Si O O O O Si O O O Si O O O O O O O O Si O O O O O O O O O Si O Si O Si O Si O O O Hf O O Hf O Hf Hf Hf O O Hf Hf O Hf O O O Hf O Hf O O O O O Hf Hf O O Hf O Hf O O O O O O Hf Hf O O Hf O O O O O Hf O Hf O O O Hf O Hf O O O Hf Hf O O Hf O O O O O O O O O O O O O Sr O O Sr Ta Ta Ta Ta O O Ta O Ta O O O", "tags": "0111101011101010110111000111001100110100100001010011111111011110001000012122112121212112222112111121222122111121111221221211222222122112121121211111111111111111111111111", "positions_angstrom": [[6.169, 8.598, 8.598], [10.374, 0.07, 12.015], [10.072, 3.192, 9.811], [9.11, 10.103, 11.109], [8.494, 5.915, 12.002], [3.147, 6.063, 6.839], [3.55, 6.943, 10.972], [7.966, 6.501, 6.095], [5.566, 7.919, 9.923], [6.316, 9.678, 12.732], [8.925, 7.028, 13.125], [3.481, 0.656, 8.258], [9.822, 5.217, 11.423], [1.668, 5.991, 7.529], [7.748, 4.751, 12.818], [1.436, 3.488, 6.23], [2.481, 9.648, 12.986], [3.712, 0.115, 13.671], [7.749, 8.847, 8.789], [1.054, 5.618, 14.785], [5.01, 1.241, 10.25], [1.304, 7.422, 11.743], [9.06, 3.06, 6.575], [9.16, 4.525, 7.22], [2.323, 1.757, 8.446], [0.299, 4.028, 11.006], [4.715, 4.48, 12.704], [2.066, 6.461, 10.621], [2.502, 4.258, 5.216], [5.231, 5.897, 5.439], [8.625, 7.709, 9.589], [8.424, 2.425, 14.356], [0.892, 1.212, 8.968], [1.892, 6.64, 9.009], [5.106, 7.184, 11.292], [1.819, 8.15, 13.121], [6.396, 6.218, 6.583], [9.577, 1.742, 15.324], [6.425, 4.864, 7.52], [9.197, 1.808, 7.609], [6.791, 9.757, 14.273], [5.918, 7.503, 7.438], [6.14, 3.351, 6.943], [2.119, 2.193, 6.894], [5.834, 2.175, 8.012], [3.042, 2.86, 9.418], [3.899, 4.96, 5.866], [2.919, 7.268, 13.942], [10.445, 3.09, 5.635], [4.702, 3.563, 6.194], [3.472, 5.342, 15.874], [2.566, 1.312, 11.329], [1.679, 4.884, 10.809], [0.565, 2.954, 12.215], [5.448, 5.712, 11.912], [3.779, 2.196, 10.738], [5.606, 3.974, 13.965], [8.939, 0.752, 9.975], [7.493, 2.953, 6.06], [4.454, 3.299, 11.659], [7.885, 6.732, 10.709], [9.587, 8.682, 10.459], [0.289, 1.223, 14.403], [9.209, 6.753, 8.426], [0.376, 6.528, 6.608], [5.028, 0.92, 8.677], [7.627, 9.981, 11.809], [9.854, 1.72, 9.091], [5.696, 10.062, 8.177], [9.309, 6.097, 6.978], [1.32, 4.409, 7.589], [2.722, 5.752, 14.512], [7.883, 10.19, 23.098], [0.527, 0.236, 18.436], [2.629, 2.454, 24.864], [6.133, 3.826, 23.388], [9.892, 8.98, 21.326], [6.346, 5.867, 17.161], [4.385, 6.409, 24.491], [2.429, 9.0, 21.309], [2.633, 3.824, 23.391], [4.371, 4.984, 20.699], [9.632, 9.076, 23.391], [9.04, 0.584, 16.326], [6.136, 5.264, 24.914], [8.116, 1.933, 20.837], [9.576, 1.486, 18.073], [7.881, 7.664, 22.907], [0.885, 6.411, 24.491], [0.88, 7.663, 22.906], [9.633, 7.705, 24.864], [5.653, 6.468, 21.042], [0.809, 10.087, 20.378], [6.134, 10.514, 24.914], [0.929, 7.037, 20.813], [0.907, 8.284, 19.327], [9.408, 6.379, 20.874], [8.057, 3.074, 19.1], [2.63, 7.704, 24.866], [4.45, 10.248, 19.96], [2.632, 9.075, 23.392], [7.884, 6.41, 24.49], [4.378, 7.663, 22.908], [7.661, 8.133, 18.98], [0.883, 1.161, 24.489], [0.883, 10.188, 23.1], [1.007, 2.841, 20.739], [3.002, 6.523, 20.816], [2.242, 1.244, 20.547], [8.131, 0.53, 19.214], [0.879, 2.412, 22.904], [6.291, 8.849, 21.173], [9.512, 3.586, 21.318], [6.319, 3.957, 18.254], [7.528, 7.15, 20.814], [9.633, 10.514, 24.914], [4.376, 2.412, 22.905], [9.4, 4.762, 19.592], [0.884, 4.94, 23.101], [2.634, 10.513, 24.915], [2.885, 3.637, 21.244], [6.13, 2.455, 24.86], [10.71, 3.05, 18.898], [4.251, 8.199, 20.719], [2.636, 5.262, 24.916], [4.383, 1.161, 24.489], [9.63, 2.455, 24.86], [4.383, 4.939, 23.101], [6.13, 7.705, 24.862], [9.633, 3.826, 23.388], [0.901, 5.126, 19.986], [7.884, 1.162, 24.487], [4.382, 10.188, 23.101], [10.044, 1.224, 20.768], [6.34, 1.012, 20.932], [6.132, 9.076, 23.39], [4.392, 1.685, 20.684], [7.878, 2.415, 22.904], [4.483, 5.054, 18.672], [6.432, 10.001, 19.374], [9.634, 5.264, 24.914], [7.282, 8.124, 16.31], [7.884, 4.941, 23.098], [2.378, 6.905, 17.571], [3.237, 4.832, 13.295], [0.584, 8.248, 14.176], [5.877, 3.702, 21.266], [10.106, 2.809, 16.43], [5.65, 8.216, 12.426], [7.457, 5.569, 19.352], [9.661, 7.589, 16.32], [4.73, 7.848, 18.808], [4.705, 7.81, 16.065], [1.111, 8.938, 16.962], [4.982, 2.585, 19.038], [2.831, 1.451, 13.836], [1.238, 4.588, 17.227], [4.16, 6.611, 17.421], [5.844, 9.307, 15.879], [1.21, 1.263, 12.721], [7.933, 6.834, 17.517], [4.193, 10.104, 15.104], [8.561, 5.396, 15.24], [7.404, 3.98, 14.628], [5.965, 10.296, 17.43], [9.931, 6.735, 14.718], [5.009, 0.183, 12.679], [6.832, 3.451, 16.411], [9.477, 5.636, 17.786]]}, "run_times": ["melt and quench of 2 cells with the learned potential PET-MAD, 64 runs (169 atoms): 2,132 to 3,980 s each on 4 vCPUs (AMD EPYC, Intel Xeon).", "r²SCAN relaxation, 128 runs (169 atoms): 130 to 752 s each on 16 vCPUs (AMD EPYC, Intel Xeon).", "HSE06 single point, 4 runs (169 atoms): 419 to 652 s each on 16 vCPUs (AMD EPYC)."]}